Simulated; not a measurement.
{"formula": "Ba3Sr2Pt", "space_group": "Immm", "property": "magnetic ground state among collinear orders", "method": {"name": "r²SCAN", "program": "dft", "known_error": "On metals with no moment on V to Ni or in an f shell in our tests, it told rightly whether a magnet has a net moment or is an antiferromagnet in 4 of 7, gave moments to 7 of 18 that have no magnetic order, and made weak magnets' moments several times too large. Its competing phases and elements may have used any of our builds. Put on one zero, their energies agreed within 0.13 meV per atom in nine of ten, but about one magnetic run in fifty ended in another state."}, "notes": ["The moments are spins alone, and a site's is that within a sphere whose radius is about 0.4 of its atom's shortest bond."], "caution": "Some of these results are doubtful; see the notes after them.", "values": {"magnetic_order": "antiferromagnetic", "kind_of_order_is_decided_in_this_method": true, "net_moment_μB_per_formula_unit": 0.0, "site_moments_μB": {"Sr": [0.01, -0.01], "Pt": [0.01, -0.01]}, "list_of_orders": [{"order": "the ground state's order (spins opposed in half of the Sr–Sr pairs at 4.39 Å)", "energy_meV_per_magnetic_atom": -39}, {"order": "spins opposed in all of the Ba1–Ba1 pairs at 6.29 Å", "energy_meV_per_magnetic_atom": -33}, {"order": "parallel spins", "energy_meV_per_magnetic_atom": 0}]}, "structure": {"cell": {"a": 4.495, "b": 6.314, "c": 22.616}, "sites": [["Ba", "2a", 0, 0, 0], ["Ba", "4i", 0, 0, 0.4041], ["Sr", "4i", 0, 0, 0.2045], ["Pt", "2d", 0.5, 0, 0.5]], "relaxed_in": "r²SCAN", "starting_structure": "a calculated one from the Alexandria database"}, "ground_state": {"method": "r²SCAN", "program": "dft", "energy_above_hull_meV_per_atom": null}, "notes_on_the_results": {"notes": ["By their coarse meshes of k-points, the list's energies can be several meV off.", "Spins are parallel out to 4.49 Å, and opposed in all of the Pt–Pt pairs at 6.31 Å and in all at 7.75 Å. Each spin is spread over several atoms or lies between them. The spin density's absolute value adds up to 1.94 μB per formula unit, and the moments within atomic spheres, without their signs, to 0.03. The state that counts as parallel spins has a net moment of 0.66 μB per formula unit, though part of that state's own spin density is opposed, so that its absolute value adds up to 1.01. DFT often gives a metal weak moments that the real one lacks, so this one's may not be real.", "This is the lowest state found from 14 collinear starts. The list's distances and energies, per Pt, are from rougher runs with fewer k-points, on the structure relaxed from parallel spins. With the two compared states relaxed and with the full k-points, this state lies 42 meV per Pt below parallel spins. Most of the moment lies outside the spheres of the atoms that count as magnetic, so these energies aren't couplings between those atoms' spins. The list leaves out the starts that lost their opposed spins, or that were compared only on other k-points, and some higher states.", "In its magnetic order, a distortion shifts atoms by up to 0.01 Å, which is averaged out in the structure that is given.", "Its bands and formation energy have no values with spin–orbit coupling, since the run with it ended with other moments than the run without, which may or may not be the coupling's doing."]}}